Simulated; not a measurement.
{"formula": "Na2P2S6", "space_group": "P2_1/m", "property": "large polarons", "method": {"name": "r²SCAN, by Fröhlich's model and Feynman's solution of it, from the band masses, the Born charges and the vibrations at Γ", "program": "dft", "known_error": "In our tests on six simple semiconductors and halides, the electrons' coupling lay within 20% of the value that follows from measurements in five (listed by Devreese, arXiv:cond-mat/0004497) and was half of it in CuCl (whose measured phonon we took from memory), and holes, edges of d or f bands and compounds of Pb, Bi or Po weren't tested."}, "notes": ["Masses are in electron masses, at the polar phonons' energy from each band edge, and α is the Fröhlich coupling. The model leaves out short-range forces, which can trap a carrier whatever its α.", "Here k is in the reciprocal vectors of the cell that is given.", "The remaining notes are on the crystal's structure and ground state.", "The gap in r²SCAN is typically 20 to 30% too narrow, by our tests."], "structure": {"cell": {"a": 6.742, "b": 7.89, "c": 9.062, "beta": 91.44}, "sites": [["Na", "4f", 0.1949, 0.0155, 0.3011], ["P", "2e", 0.7155, 0.25, 0.3754], ["P", "2e", 0.8344, 0.25, 0.0688], ["S", "2e", 0.1277, 0.25, 0.0571], ["S", "2e", 0.4578, 0.25, 0.4754], ["S", "2e", 0.6695, 0.25, 0.8871], ["S", "2e", 0.9554, 0.25, 0.5095], ["S", "4f", 0.2639, 0.5529, 0.7836]], "relaxed_in": "r²SCAN", "starting_structure": "a calculated one from the Materials Project"}, "values": {"electron_frohlich_coupling": 4.04, "electron_polaron_binding_meV": 119, "electron_polaron_mass_m_e": 8.2, "hole_frohlich_coupling": null, "hole_polaron_binding_meV": null, "hole_polaron_mass_m_e": null, "mean_longitudinal_polar_phonon_meV": 28}, "ground_state": {"method": "r²SCAN", "program": "dft", "energy_above_hull_meV_per_atom": 0, "magnetic_order": "none"}, "notes_on_the_results": {"notes": ["ε∞ is 3.95 and ε₀ is 6.50, and 1/ε∞ − 1/ε₀, as a mean over directions, is 0.0984. The longitudinal polar modes that screen most lie between 15 and 79 meV. One mean stands for them only roughly.", "Electrons, at the zone-boundary point k = (0.5, 0, −0.5): the conductivity mass is 2.2, and α uses ⟨√m⟩² = 2.9. Summed over the polar modes, α is 4.04, and with a mean phonon of 28 meV the length √(ħ/2mω) is 6.9 Å. The polaron is bound by 119 meV, and its mass is 8.2. With the band's anisotropy, the coupling adds to the polaron's mass, to first order, as α = 5.26 would in a round band. By direction and band, the masses run from about 1.4 to 28 or more, so one mass stands for them only roughly.", "Holes, at the zone-boundary point k = (0, 0, 0.5): the conductivity mass is 2.3, and α uses ⟨√m⟩² = 2.7. Summed over the polar modes, α is 3.62, and with a mean phonon of 30 meV the length √(ħ/2mω) is 6.9 Å. The polaron is bound by 114 meV, and its mass is 9.6. With the band's anisotropy, the coupling adds to the polaron's mass, to first order, as α = 5.32 would in a round band. By direction and band, the masses run from about 1.1 to 41 or more, so one mass stands for them only roughly. The conductivity mass and the polaron's mass are unsure, since they depend on how the band is interpolated and averaged between the calculated directions. The band is no ellipsoid, and by a rough estimate its warping could change the polaron's mass by over a fifth. None of these numbers for the holes counts as a value, since in some directions their band turns back short of the energy at which its mass is fitted, so that the fitted masses jump from one direction to the next, and since in r²SCAN another valley at a point near k = (0.49, 0.19, 0), or a flat stretch of the band, lies within 0.05 eV of their edge, and the model leaves that out.", "Each band within 0.12 eV of an edge is calculated out to 0.4 Å⁻¹ from it, and interpolated smoothly between the calculated directions. The conductivity mass is from the carriers' mean squared speed in those bands, by Boltzmann's weights. Their kT is set to two fifths of the phonons' energy, so that a parabolic band's current would be carried at that energy.", "For the coupling and the range of masses, a band is taken as a parabola in each direction, which understates α and the polaron's mass where it flattens further out. Where it doesn't reach the phonons' energy, the parabola is fitted where it comes nearest to that, and is rough. In the coupling, a split-off band counts by its Boltzmann factor at 300 K, or is left out if it's over 0.04 eV away and flat in some direction. A polaron's mass is the conductivity mass times the factor that Feynman's whole solution gives for the ellipsoid that best fits its band."]}, "run_times": {"this_property": ["r²SCAN DFPT Γ-point phonons, permittivity and Born charges with their ground state (20 atoms, 36 k-points, further k-points of its own for the field's response): 55 s on 16 vCPUs (AMD EPYC).", "r²SCAN single point with band energies, 5 runs (20 atoms, 24 k-points): from 5 s (bands at 17 k-points) to 12 s (bands at 105 k-points) on 16 vCPUs (AMD EPYC), summing to 44 s.", "r²SCAN single point with band energies, 2 runs (20 atoms, 24 k-points, bands at 10 k-points): 12 to 17 s each on 4 vCPUs (AMD EPYC).", "r²SCAN single point with band energies (20 atoms, 24 k-points, bands at 169 k-points): 67 s on 4 vCPUs (Intel Xeon).", "Together these used 33 vCPU-minutes."]}}